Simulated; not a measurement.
{"formula": "CaAl2O4", "space_group": "P2_1/c", "property": "band gap", "method": {"name": "HSE06, without phonons or spin–orbit coupling, but for the values that name the coupling", "program": "dft"}, "notes": ["Coordinates of k are in the reciprocal axes of the conventional cell.", "The remaining notes are on the crystal's structure and ground state.", "The measured crystal that matches it was made under high pressure, and may be only metastable at normal pressure.", "A real form can lie above another if it is made at high pressure or temperature. DFT can also misrank two forms, as r²SCAN puts rutile above anatase, and hcp Co above bcc."], "caution": "The crystal's structure or ground state is in some doubt; see the notes after the results.", "values": {"band_gap_eV": 6.26, "gap_type": "indirect", "valence_top_at": "zone-boundary point k = (0.5, 0.5, −0.5)", "conduction_bottom_at": "Γ", "least_direct_gap_eV": 6.3, "least_direct_gap_at": "Γ", "band_gap_with_spin_orbit_eV": 6.26}, "structure": {"cell": {"a": 7.937, "b": 8.604, "c": 10.274, "beta": 94.99}, "sites": [["Ca", "4e", 0.0008, 0.2141, 0.128], ["Ca", "4e", 0.4653, 0.2413, 0.1461], ["Al", "4e", 0.1787, 0.5559, 0.1388], ["Al", "4e", 0.2255, 0.0591, 0.3682], ["Al", "4e", 0.2934, 0.6081, 0.6162], ["Al", "4e", 0.304, 0.0976, 0.8901], ["O", "4e", 0.0212, 0.5156, 0.8301], ["O", "4e", 0.151, 0.7424, 0.0726], ["O", "4e", 0.2147, 0.0654, 0.0393], ["O", "4e", 0.23, 0.2442, 0.2921], ["O", "4e", 0.2712, 0.0777, 0.5376], ["O", "4e", 0.2844, 0.5752, 0.2974], ["O", "4e", 0.3495, 0.5665, 0.7824], ["O", "4e", 0.4886, 0.6578, 0.5612]], "relaxed_in": "r²SCAN", "starting_structure": "a measured one from the Crystallography Open Database"}, "ground_state": {"method": "r²SCAN", "program": "dft", "energy_above_hull_meV_per_atom": 10, "band_gap_eV": 5.25, "magnetic_order": "none"}, "notes_on_the_results": {"notes": ["Spin–orbit coupling doesn't change the gap in r²SCAN on this structure, and so is taken not to change HSE06's.", "The remaining notes are on the crystal's structure and ground state.", "The crystal lies 10 meV per atom above another structure of this formula, one from the Materials Project in space group P2_1/m."], "on_the_method": {"known_error": "In our tests on 19 crystals other than halides to which it gave over 6 eV, HSE06 missed the measured gap, mostly an edge of absorption, by 0.65 eV on average, and was usually too narrow."}}, "run_times": {"this_property": ["HSE06 single point with band energies (56 atoms, 8 k-points, bands at 2 k-points): 46 s on 16 vCPUs (AMD EPYC).", "r²SCAN+SOC single point with band energies (56 atoms, 18 k-points, with a search for the band edges over many further k-points): 64 s on 16 vCPUs (AMD EPYC).", "Together these used 29 vCPU-minutes.", "Of these, the runs added for a study of the band edges with spin–orbit coupling (methods run: r²SCAN+SOC) used 17 vCPU-minutes.", "A calculation may also rest on runs that weren't added for it."]}}